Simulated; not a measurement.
{"formula": "Tb4FeGa12", "space_group": "Im-3m", "property": "Bader charges", "method": {"name": "r²SCAN, with Bader's analysis of the density", "program": "our DFT code", "known_error": "In our tests on ten compounds of lanthanides with 4f in the core, our DFT code's charge on the lanthanide was 0.03 to 0.08 e higher than VASP's, and no other element's differed by more."}, "notes": ["A Bader charge is not an oxidation state: in a salt it's usually smaller, and in an alloy it also counts how the atoms share the space.", "Our own script averages the atoms' charges, and gives any maximum of the density on a bond between two like atoms of a non-metal or metalloid to those atoms.", "Electrons between the atoms, as in an electride, count as an atom's unless the density has a maximum there.", "The remaining notes are on the crystal's structure and ground state.", "Tb is calculated as trivalent, with its 4f electrons held in the core, so their moment and levels are left out. Its PAW file is pslibrary's, regenerated with an added f projector that was set by agreement with VASP.", "r²SCAN puts the magnetic metals Cr, Fe and Co too low in energy beside many of their compounds, so one that has been made can seem unstable, most of all where that element is among its competing phases.", "r²SCAN can give a metal moments that are too large, or that the real one lacks, and can choose the wrong order."], "structure": {"cell": {"a": 8.552}, "sites": [["Tb", "8c", 0.25, 0.25, 0.25], ["Fe", "2a", 0, 0, 0], ["Ga", "12d", 0.25, 0, 0.5], ["Ga", "12e", 0.2897, 0, 0]], "relaxed_in": "r²SCAN", "starting_structure": "a measured one from the Crystallography Open Database"}, "values": {"mean_charges_e": {"Tb": 1.4, "Fe": -0.08, "Ga": -0.46}, "mean_basin_volumes_Å3": {"Tb": 17.0, "Fe": 14.8, "Ga": 19.2}}, "ground_state": {"method": "r²SCAN", "program": "our DFT code", "energy_above_hull_meV_per_atom": 9, "magnetic_order_without_4f_moments": "ferromagnetic"}, "run_times": {"this_property": ["Our DFT code, r²SCAN single point with Bader charges (17 atoms, 256 k-points, spin-polarised): 34 s on 16 vCPUs (AMD EPYC)."]}}